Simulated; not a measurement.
{"pair": "Mo–Mo", "atomic_numbers": [42, 42], "series": ["Short-range repulsion between Mo and another atom", "Short-range repulsion between two atoms of one element"], "about": "The energy of two neutral atoms as they're pushed together, over that of the separate atoms in the same method. It sets how an ion scatters and slows in plasma etching, sputtering and implantation. Each value is that of the lowest electronic state found with the nuclei at rest. A real collision can be too fast to stay in that state, and can eject electrons, and in a solid the neighbours change the last few eV.", "method": "All-electron calculations in PySCF, spin-unrestricted, with scalar relativity (spin-free X2C), Gaussian nuclei, density fitting and no spin–orbit coupling. The basis is Dyall's uncontracted all-electron triple-zeta one, to which we added even-tempered diffuse functions, and d and f functions in its gaps. It has no counterpoise correction. Of the functionals, r²SCAN is the main one, and only ωB97M-V has a term for dispersion.", "search": "At each distance r²SCAN searched the spins and the numbers of filled σ, π, δ and φ orbitals, in the like double-zeta basis, with real orbitals and the symmetry C2v. It moved one electron at a time, tried the neighbouring distances' configurations and orbitals, and tried opposite spins on the two atoms. The other methods ranked up to twelve of its configurations within 2 eV of its lowest, in that basis. Its own lowest few and each of theirs were then run in the triple-zeta basis, where each method gives its lowest. They all start from r²SCAN's orbitals, so they can miss a state that it puts higher or lacks, as where Hartree–Fock would part the two spins further, or slide into another of the same symmetry. No solution's stability was tested, so one may be a saddle point, and too high. For each free atom, up to eight within 2 eV were run in every method. A d-block atom was also run from every high-spin filling of its s and d orbitals, and of their hybrids. Under about 100 eV, Hartree–Fock then made a like search of its own for the pair, and gives the lower of its two results. MP2 and CCSD(T) weren't run on that search's states.", "correlated_methods": "CCSD(T) is unrestricted MP2 in the triple-zeta basis, plus the difference between CCSD(T) and MP2 in the double-zeta one, without its highest empty orbitals. For the pair it's the lowest over the configurations that are lowest in r²SCAN, ωB97M-V or MP2. A run with an amplitude over 0.6 has broken down, and isn't counted, for the pair or for an atom. CCSD(T) also needs the same Hartree–Fock determinant in both bases. So under 100 eV it isn't given where a jump in the difference between their MP2 correlation energies suggests otherwise, as at about 0.2% of points. MP2 and CCSD(T) correlate the outer 28 of the 84 electrons, and are given only at distances where a gap still lies between those and the rest. In MP2 tests of four heavy pairs that freeze shallow shells, that raised the repulsion by up to 4% at 20 to 110 eV, and by up to 16% at a few eV.", "formulas": "ZBL, Kr–C and Molière aren't calculations of this pair. They're the general screened Coulomb formulas that simulators of sputtering and implantation use, with the last two on Firsov's screening length, as in SDTrimSP's manual (Mutzke et al., report IPP 2019-02).", "numerical_checks": "A sample of 89 pairs was searched again, about twice as widely. Atoms with open d shells are the hardest to search, and there is one such atom in 39 of those pairs, and two in 14. Of the sample's 1845 distances, the second search was over 0.05 eV lower at 5 (at worst by 0.08 eV, for Mg–La at 2.2 Å, or 4% of its energy of 2.11 eV), and the first at 4 (at worst by 0.12 eV, for Br–Zr at 2 Å, or 7.1% of its energy of -1.67 eV). At 24 test geometries of 12 pairs, a much finer grid, exact integrals on the same density, and dropping fewer nearly dependent functions each moved r²SCAN's repulsion by at most 0.004 eV, and at most 0.7%.", "lab_check": "This sort of pair hasn't been checked against measurements, which we have only for pairs of noble gases. Pairs of noble gases missed our check against 26 curves of 14 pairs, which were fitted to the scattering of fast beams between 1954 and 1974, and mostly come from one review (Leonas, Sov. Phys. Usp. 15, 266 (1973)). At the middles of those curves, from 0.4 to 78 eV, r²SCAN's closest approach is off by a mean 5.4% (the mark was 5%, the signed mean is +3.7% and the worst 13%), CCSD(T)'s by 5.4% and the ZBL formula's by 9.7%. In its changes between pairs, of a mean 0.61 Å, r²SCAN is off by 21% (the mark was a third), with the right sign in 219 of the 222 over 0.1 Å.", "doubts": ["Some of these results are doubtful; see the notes after them."], "free_atoms_in_r²SCAN": {"Mo": {"spin": 6, "highest_filled_level_eV": -4.82}}, "energies_eV": [{"distance_Å": 0.3, "r²SCAN": 10531.0, "LDA": 10503.1, "PBE0": 10523.9, "ωB97M-V": 10529.1, "Hartree–Fock": 10545.2, "ZBL": 10804.1, "Kr–C": 10315.1, "Molière": 10938.1}, {"distance_Å": 0.35, "r²SCAN": 7160.9, "LDA": 7137.3, "PBE0": 7155.3, "ωB97M-V": 7159.4, "Hartree–Fock": 7175.7, "ZBL": 7238.8, "Kr–C": 6905.7, "Molière": 7659.0}, {"distance_Å": 0.4, "r²SCAN": 5082.5, "LDA": 5064.2, "PBE0": 5079.5, "ωB97M-V": 5082.2, "Hartree–Fock": 5098.9, "ZBL": 5019.8, "Kr–C": 4773.4, "Molière": 5530.8}, {"distance_Å": 0.45, "r²SCAN": 3563.2, "LDA": 3548.0, "PBE0": 3560.0, "ωB97M-V": 3561.7, "Hartree–Fock": 3572.7, "MP2": 3565.0, "CCSD(T)": 3566.6, "ZBL": 3578.1, "Kr–C": 3385.8, "Molière": 4082.6}, {"distance_Å": 0.5, "r²SCAN": 2564.8, "LDA": 2551.8, "PBE0": 2562.1, "ωB97M-V": 2562.9, "Hartree–Fock": 2573.0, "MP2": 2564.7, "CCSD(T)": 2566.3, "ZBL": 2608.3, "Kr–C": 2453.6, "Molière": 3062.7}, {"distance_Å": 0.6, "r²SCAN": 1442.5, "LDA": 1432.9, "PBE0": 1440.9, "ωB97M-V": 1441.4, "Hartree–Fock": 1450.1, "MP2": 1443.0, "CCSD(T)": 1444.3, "ZBL": 1460.4, "Kr–C": 1356.5, "Molière": 1783.4}, {"distance_Å": 0.7, "r²SCAN": 861.3, "LDA": 853.4, "PBE0": 859.9, "ωB97M-V": 860.2, "Hartree–Fock": 868.3, "MP2": 861.6, "CCSD(T)": 862.9, "ZBL": 861.8, "Kr–C": 790.6, "Molière": 1071.7}, {"distance_Å": 0.8, "r²SCAN": 515.7, "LDA": 508.8, "PBE0": 514.4, "ωB97M-V": 514.4, "Hartree–Fock": 522.6, "MP2": 515.4, "CCSD(T)": 516.7, "ZBL": 528.7, "Kr–C": 479.0, "Molière": 658.2}, {"distance_Å": 0.9, "r²SCAN": 303.4, "LDA": 297.6, "PBE0": 302.2, "ωB97M-V": 302.1, "Hartree–Fock": 309.9, "MP2": 302.0, "CCSD(T)": 303.7, "ZBL": 334.5, "Kr–C": 298.7, "Molière": 410.9}, {"distance_Å": 1.0, "r²SCAN": 178.1, "LDA": 173.2, "PBE0": 177.2, "ωB97M-V": 176.9, "Hartree–Fock": 184.1, "MP2": 176.6, "CCSD(T)": 178.1, "ZBL": 217.0, "Kr–C": 190.3, "Molière": 259.7}, {"distance_Å": 1.1, "r²SCAN": 104.5, "LDA": 100.1, "PBE0": 103.8, "ωB97M-V": 103.5, "Hartree–Fock": 110.6, "MP2": 102.6, "CCSD(T)": 104.2, "ZBL": 143.9, "Kr–C": 123.2, "Molière": 165.8}, {"distance_Å": 1.2, "r²SCAN": 60.55, "LDA": 56.42, "PBE0": 59.98, "ωB97M-V": 59.72, "Hartree–Fock": 66.92, "MP2": 58.02, "CCSD(T)": 60.04, "ZBL": 97.35, "Kr–C": 80.73, "Molière": 106.7}, {"distance_Å": 1.3, "r²SCAN": 33.85, "LDA": 29.8, "PBE0": 33.41, "ωB97M-V": 33.17, "Hartree–Fock": 40.64, "MP2": 30.6, "CCSD(T)": 33.1, "ZBL": 67.02, "Kr–C": 53.43, "Molière": 69.21}, {"distance_Å": 1.4, "r²SCAN": 17.63, "LDA": 13.6, "PBE0": 17.33, "ωB97M-V": 17.11, "Hartree–Fock": 24.96, "MP2": 13.66, "CCSD(T)": 16.67, "ZBL": 46.89, "Kr–C": 35.64, "Molière": 45.13}, {"distance_Å": 1.5, "r²SCAN": 7.981, "LDA": 3.944, "PBE0": 7.834, "ωB97M-V": 7.655, "Hartree–Fock": 15.71, "MP2": 3.257, "CCSD(T)": 6.895, "ZBL": 33.3, "Kr–C": 23.92, "Molière": 29.59}, {"distance_Å": 1.6, "r²SCAN": 2.481, "LDA": -1.566, "PBE0": 2.494, "ωB97M-V": 2.391, "Hartree–Fock": 10.17, "MP2": -3.754, "CCSD(T)": 1.164, "ZBL": 23.97, "Kr–C": 16.14, "Molière": 19.48}, {"distance_Å": 1.8, "r²SCAN": -1.771, "LDA": -5.758, "PBE0": -1.575, "ωB97M-V": -1.519, "Hartree–Fock": 4.932, "MP2": -9.808, "CCSD(T)": -2.791, "ZBL": 12.87, "Kr–C": 7.441, "Molière": 8.542}, {"distance_Å": 2.0, "r²SCAN": -2.499, "LDA": -5.804, "PBE0": -2.301, "ωB97M-V": -2.14, "Hartree–Fock": 2.739, "MP2": -9.166, "CCSD(T)": -3.177, "ZBL": 7.183, "Kr–C": 3.477, "Molière": 3.792}], "closest_approach": {"about": "The turning point of a head-on collision with that energy in the centre-of-mass frame, by interpolating each method's energies.", "values": [{"energy_eV": 1, "distance_Å": {"r²SCAN": 1.644, "LDA": 1.545, "PBE0": 1.646, "ωB97M-V": 1.644, "MP2": 1.527, "CCSD(T)": 1.605, "ZBL": 2.753, "Kr–C": 2.333, "Molière": 2.334}, "formulas'_errors_in_%_of_r²SCAN's_distance": {"ZBL": 67.5, "Kr–C": 42.0, "Molière": 42.0}, "of_the_methods_but_Hartree–Fock": {"spread_in_%_of_r²SCAN's_distance": 7.2, "against_ZBL": "all stop the atoms closer together"}}, {"energy_eV": 3, "distance_Å": {"r²SCAN": 1.587, "LDA": 1.513, "PBE0": 1.587, "ωB97M-V": 1.584, "Hartree–Fock": 1.966, "MP2": 1.503, "CCSD(T)": 1.559, "ZBL": 2.321, "Kr–C": 2.039, "Molière": 2.058}, "formulas'_errors_in_%_of_r²SCAN's_distance": {"ZBL": 46.3, "Kr–C": 28.5, "Molière": 29.7}, "of_the_methods_but_Hartree–Fock": {"spread_in_%_of_r²SCAN's_distance": 5.3, "against_ZBL": "all stop the atoms closer together"}}, {"energy_eV": 10, "distance_Å": {"r²SCAN": 1.474, "LDA": 1.431, "PBE0": 1.472, "ωB97M-V": 1.469, "Hartree–Fock": 1.604, "MP2": 1.43, "CCSD(T)": 1.462, "ZBL": 1.885, "Kr–C": 1.723, "Molière": 1.762}, "formulas'_errors_in_%_of_r²SCAN's_distance": {"ZBL": 27.9, "Kr–C": 16.9, "Molière": 19.5}, "of_the_methods_but_Hartree–Fock": {"spread_in_%_of_r²SCAN's_distance": 3.0, "against_ZBL": "all stop the atoms closer together"}}, {"energy_eV": 30, "distance_Å": {"r²SCAN": 1.32, "LDA": 1.299, "PBE0": 1.317, "ωB97M-V": 1.316, "Hartree–Fock": 1.362, "MP2": 1.303, "CCSD(T)": 1.315, "ZBL": 1.531, "Kr–C": 1.443, "Molière": 1.497}, "formulas'_errors_in_%_of_r²SCAN's_distance": {"ZBL": 16.0, "Kr–C": 9.4, "Molière": 13.4}, "of_the_methods_but_Hartree–Fock": {"spread_in_%_of_r²SCAN's_distance": 1.6, "against_ZBL": "all stop the atoms closer together"}}, {"energy_eV": 100, "distance_Å": {"r²SCAN": 1.108, "LDA": 1.1, "PBE0": 1.107, "ωB97M-V": 1.106, "Hartree–Fock": 1.12, "MP2": 1.105, "CCSD(T)": 1.108, "ZBL": 1.193, "Kr–C": 1.149, "Molière": 1.215}, "formulas'_errors_in_%_of_r²SCAN's_distance": {"ZBL": 7.6, "Kr–C": 3.7, "Molière": 9.6}, "of_the_methods_but_Hartree–Fock": {"spread_in_%_of_r²SCAN's_distance": 0.7, "against_ZBL": "all stop the atoms closer together"}}, {"energy_eV": 300, "distance_Å": {"r²SCAN": 0.902, "LDA": 0.899, "PBE0": 0.901, "ωB97M-V": 0.901, "Hartree–Fock": 0.906, "MP2": 0.901, "CCSD(T)": 0.902, "ZBL": 0.925, "Kr–C": 0.899, "Molière": 0.968}, "formulas'_errors_in_%_of_r²SCAN's_distance": {"ZBL": 2.5, "Kr–C": -0.3, "Molière": 7.3}, "of_the_methods_but_Hartree–Fock": {"spread_in_%_of_r²SCAN's_distance": 0.4, "against_ZBL": "all stop the atoms closer together"}}, {"energy_eV": 1000, "distance_Å": {"r²SCAN": 0.671, "LDA": 0.669, "PBE0": 0.67, "ωB97M-V": 0.67, "Hartree–Fock": 0.672, "MP2": 0.671, "CCSD(T)": 0.671, "ZBL": 0.671, "Kr–C": 0.655, "Molière": 0.714}, "formulas'_errors_in_%_of_r²SCAN's_distance": {"ZBL": 0.0, "Kr–C": -2.3, "Molière": 6.5}, "of_the_methods_but_Hartree–Fock": {"spread_in_%_of_r²SCAN's_distance": 0.3, "against_ZBL": "they disagree on the sign"}}, {"energy_eV": 3000, "distance_Å": {"r²SCAN": 0.4756, "LDA": 0.4749, "PBE0": 0.4755, "ωB97M-V": 0.4755, "Hartree–Fock": 0.4761, "MP2": 0.4756, "CCSD(T)": 0.4757, "ZBL": 0.4775, "Kr–C": 0.4684, "Molière": 0.504}, "formulas'_errors_in_%_of_r²SCAN's_distance": {"ZBL": 0.4, "Kr–C": -1.5, "Molière": 5.9}, "of_the_methods_but_Hartree–Fock": {"spread_in_%_of_r²SCAN's_distance": 0.2, "against_ZBL": "all stop the atoms closer together"}}]}, "momentum_transfer_cross_section": {"about": "The classical scattering integral of 1 − cos θ over the impact area, at that energy in the centre-of-mass frame, by our own quadrature. A calculated curve counts only where it's positive, so the pair's attraction is left out. The nuclear stopping is the energy that the moving atom loses to one at rest, integrated over the impact area, and so is that area times half its loss in a head-on collision. It's for the elements' mean masses, and leaves out electronic stopping.", "values": [{"energy_eV": 100, "area_Å²": {"r²SCAN": 4.35, "LDA": 4.28, "PBE0": 4.33, "ωB97M-V": 4.33, "MP2": 4.32, "CCSD(T)": 4.34, "ZBL": 5.19, "Kr–C": 4.77, "Molière": 5.26}, "formulas'_errors_in_%_of_r²SCAN's_area": {"ZBL": 19.4, "Kr–C": 9.7, "Molière": 21.0}, "nuclear_stopping": {"Mo on Mo": {"energy_in_the_laboratory_eV": 200, "eV_Å²": {"r²SCAN": 435.0, "ZBL": 519.0}}}}, {"energy_eV": 300, "area_Å²": {"r²SCAN": 2.96, "LDA": 2.94, "PBE0": 2.96, "ωB97M-V": 2.95, "MP2": 2.96, "CCSD(T)": 2.96, "ZBL": 3.19, "Kr–C": 3.01, "Molière": 3.44}, "formulas'_errors_in_%_of_r²SCAN's_area": {"ZBL": 7.7, "Kr–C": 1.5, "Molière": 16.1}, "nuclear_stopping": {"Mo on Mo": {"energy_in_the_laboratory_eV": 600, "eV_Å²": {"r²SCAN": 888.0, "ZBL": 957.0}}}}, {"energy_eV": 1000, "area_Å²": {"r²SCAN": 1.74, "LDA": 1.73, "PBE0": 1.74, "ωB97M-V": 1.74, "MP2": 1.74, "CCSD(T)": 1.74, "ZBL": 1.74, "Kr–C": 1.66, "Molière": 1.96}, "formulas'_errors_in_%_of_r²SCAN's_area": {"ZBL": 0.1, "Kr–C": -4.6, "Molière": 12.7}, "nuclear_stopping": {"Mo on Mo": {"energy_in_the_laboratory_eV": 2000, "eV_Å²": {"r²SCAN": 1740.0, "ZBL": 1740.0}}}}, {"energy_eV": 3000, "area_Å²": {"r²SCAN": 0.917, "LDA": 0.914, "PBE0": 0.917, "ωB97M-V": 0.917, "MP2": 0.918, "CCSD(T)": 0.918, "ZBL": 0.918, "Kr–C": 0.882, "Molière": 1.04}, "formulas'_errors_in_%_of_r²SCAN's_area": {"ZBL": 0.1, "Kr–C": -3.9, "Molière": 13.3}, "nuclear_stopping": {"Mo on Mo": {"energy_in_the_laboratory_eV": 6000, "eV_Å²": {"r²SCAN": 2750.0, "ZBL": 2760.0}}}}]}, "electronic_states": {"about": "In r²SCAN. The screening is the energy as a share of the bare nuclei's repulsion. The spin is the excess of electrons with one spin over those with the other, or 2S. Where S² is well over S(S + 1), the determinant mixes several spin states, and its spin needn't be the true ground state's. Other methods' spins are given where their lowest configuration's differs. A dipole is positive if the second atom's end is. The next configuration's energy is over the lowest's, and is given only where one that was run lies within 1 eV. It has to differ in its numbers of σ, π, δ or φ electrons, or of doubly filled orbitals.", "values": [{"distance_Å": 0.3, "screening": 0.124, "electrons": "31 σ, 37 π, 12 δ, 4 φ", "spin": 2, "S²": 2.01, "highest_filled_level_eV": -3.15, "spin_in_other_methods": {"LDA": 0, "ωB97M-V": 0}, "next_configuration_eV": 0.2, "starts_tried": 13}, {"distance_Å": 0.35, "screening": 0.0987, "electrons": "32 σ, 36 π, 12 δ, 4 φ", "spin": 0, "S²": 0.0, "highest_filled_level_eV": -3.21, "next_configuration_eV": 0.91, "starts_tried": 12}, {"distance_Å": 0.4, "screening": 0.08, "electrons": "34 σ, 36 π, 12 δ, 2 φ", "spin": 0, "S²": 1.77, "highest_filled_level_eV": -3.09, "spin_in_other_methods": {"LDA": 2, "ωB97M-V": 2}, "next_configuration_eV": 0.33, "starts_tried": 27}, {"distance_Å": 0.45, "screening": 0.0631, "electrons": "35 σ, 36 π, 12 δ, 1 φ", "spin": 2, "S²": 2.0, "highest_filled_level_eV": -3.08, "spin_in_other_methods": {"Hartree–Fock": 4, "MP2": 0, "CCSD(T)": 0}, "next_configuration_eV": 0.47, "starts_tried": 23}, {"distance_Å": 0.5, "screening": 0.0505, "electrons": "35 σ, 37 π, 12 δ", "spin": 2, "S²": 2.02, "highest_filled_level_eV": -3.11, "spin_in_other_methods": {"LDA": 0, "PBE0": 0, "ωB97M-V": 0, "MP2": 0, "CCSD(T)": 0}, "next_configuration_eV": 0.11, "starts_tried": 22}, {"distance_Å": 0.6, "screening": 0.0341, "electrons": "35 σ, 37 π, 12 δ", "spin": 2, "S²": 2.01, "highest_filled_level_eV": -2.88, "spin_in_other_methods": {"ωB97M-V": 0, "Hartree–Fock": 0, "MP2": 0, "CCSD(T)": 0}, "next_configuration_eV": 0.22, "starts_tried": 20}, {"distance_Å": 0.7, "screening": 0.0237, "electrons": "35 σ, 37 π, 12 δ", "spin": 2, "S²": 2.01, "highest_filled_level_eV": -2.74, "spin_in_other_methods": {"LDA": 0, "PBE0": 0, "ωB97M-V": 0, "Hartree–Fock": 0, "MP2": 0, "CCSD(T)": 0}, "next_configuration_eV": 0.0, "starts_tried": 18}, {"distance_Å": 0.8, "screening": 0.0162, "electrons": "36 σ, 36 π, 12 δ", "spin": 0, "S²": 0.45, "highest_filled_level_eV": -3.34, "next_configuration_eV": 0.42, "starts_tried": 11}, {"distance_Å": 0.9, "screening": 0.0107, "electrons": "36 σ, 36 π, 12 δ", "spin": 0, "S²": 0.0, "highest_filled_level_eV": -3.55, "next_configuration_eV": 0.83, "starts_tried": 8}, {"distance_Å": 1.0, "screening": 0.00701, "electrons": "36 σ, 36 π, 12 δ", "spin": 0, "S²": 0.1, "highest_filled_level_eV": -3.6, "next_configuration_eV": 0.81, "starts_tried": 8}, {"distance_Å": 1.1, "screening": 0.00453, "electrons": "36 σ, 36 π, 12 δ", "spin": 0, "S²": 0.26, "highest_filled_level_eV": -3.63, "next_configuration_eV": 0.69, "starts_tried": 8}, {"distance_Å": 1.2, "screening": 0.00286, "electrons": "36 σ, 36 π, 12 δ", "spin": 0, "S²": 0.37, "highest_filled_level_eV": -3.67, "next_configuration_eV": 0.6, "starts_tried": 20}, {"distance_Å": 1.3, "screening": 0.00173, "electrons": "36 σ, 36 π, 12 δ", "spin": 0, "S²": 0.42, "highest_filled_level_eV": -3.73, "next_configuration_eV": 0.57, "starts_tried": 20}, {"distance_Å": 1.4, "screening": 0.000972, "electrons": "36 σ, 36 π, 12 δ", "spin": 0, "S²": 0.4, "highest_filled_level_eV": -3.83, "next_configuration_eV": 0.59, "starts_tried": 20}, {"distance_Å": 1.5, "screening": 0.000471, "electrons": "36 σ, 36 π, 12 δ", "spin": 0, "S²": 0.34, "highest_filled_level_eV": -3.95, "next_configuration_eV": 0.67, "starts_tried": 20}, {"distance_Å": 1.6, "screening": 0.000156, "electrons": "36 σ, 36 π, 12 δ", "spin": 0, "S²": 0.26, "highest_filled_level_eV": -4.09, "next_configuration_eV": 0.81, "starts_tried": 22}, {"distance_Å": 1.8, "screening": -0.000126, "electrons": "36 σ, 36 π, 12 δ", "spin": 0, "S²": 0.75, "highest_filled_level_eV": -4.45, "spin_in_other_methods": {"MP2": 2}, "starts_tried": 27}, {"distance_Å": 2.0, "screening": -0.000197, "electrons": "36 σ, 36 π, 12 δ", "spin": 0, "S²": 2.05, "highest_filled_level_eV": -4.74, "spin_in_other_methods": {"MP2": 2}, "starts_tried": 26}]}, "convergence_with_the_basis": [{"distance_Å": 0.5, "r²SCAN_eV": {"double_zeta": 2576.8, "triple_zeta": 2564.8, "quadruple_zeta": 2560.2}, "triple_over_quadruple_in_%": 0.2}, {"distance_Å": 0.9, "r²SCAN_eV": {"double_zeta": 304.0, "triple_zeta": 303.4, "quadruple_zeta": 301.6}, "triple_over_quadruple_in_%": 0.6}, {"distance_Å": 1.3, "r²SCAN_eV": {"double_zeta": 34.3, "triple_zeta": 33.85, "quadruple_zeta": 33.41}, "triple_over_quadruple_in_%": 1.3}, {"distance_Å": 1.6, "r²SCAN_eV": {"double_zeta": 2.717, "triple_zeta": 2.481, "quadruple_zeta": 2.393}, "triple_over_quadruple_in_%": 3.7}], "against_VASP": {"about": "How close VASP's PAW files can come. These are other runs than those above: r²SCAN without spin and with Fermi smearing of 0.3 eV, for the pair and its atoms, so that both codes treat spin and occupations alike. The values are free energies. VASP had its PBE-made files, a cubic box of 11 Å and the stated cutoff. Its error is against PySCF with all electrons, and includes those of its frozen cores, its overlapping spheres, its cutoff and its box, and that of PySCF's basis. The box's reached 3.5% in tests with Cs, at 3 eV. VASP's error is given as a percentage only where the all-electron repulsion is over 3 eV. A null is a run that didn't converge or finish, as VASP's may not where its spheres overlap far.", "values": [{"distance_Å": 1.0, "all_electrons_eV": 170.4, "VASP_eV": {"Mo at 400 eV": 36.31, "Mo_pv at 400 eV": 147.7, "Mo_sv_GW at 900 eV": 183.1}, "error_in_%": {"Mo at 400 eV": -78.7, "Mo_pv at 400 eV": -13.3, "Mo_sv_GW at 900 eV": 7.4}}, {"distance_Å": 1.1, "all_electrons_eV": 96.84, "VASP_eV": {"Mo at 400 eV": 16.0, "Mo_pv at 400 eV": 83.33, "Mo_sv_GW at 900 eV": 103.4}, "error_in_%": {"Mo at 400 eV": -83.5, "Mo_pv at 400 eV": -13.9, "Mo_sv_GW at 900 eV": 6.7}}, {"distance_Å": 1.2, "all_electrons_eV": 52.88, "VASP_eV": {"Mo at 400 eV": 3.433, "Mo_pv at 400 eV": 43.77, "Mo_sv_GW at 900 eV": 55.66}, "error_in_%": {"Mo at 400 eV": -93.5, "Mo_pv at 400 eV": -17.2, "Mo_sv_GW at 900 eV": 5.3}}, {"distance_Å": 1.3, "all_electrons_eV": 26.19, "VASP_eV": {"Mo at 400 eV": -4.293, "Mo_pv at 400 eV": 20.14, "Mo_sv_GW at 900 eV": 27.32}, "error_in_%": {"Mo at 400 eV": -116.4, "Mo_pv at 400 eV": -23.1, "Mo_sv_GW at 900 eV": 4.3}}, {"distance_Å": 1.4, "all_electrons_eV": 9.985, "VASP_eV": {"Mo at 400 eV": -8.976, "Mo_pv at 400 eV": 6.195, "Mo_sv_GW at 900 eV": 10.39}, "error_in_%": {"Mo at 400 eV": -189.9, "Mo_pv at 400 eV": -38.0, "Mo_sv_GW at 900 eV": 4.1}}, {"distance_Å": 1.5, "all_electrons_eV": 0.337, "VASP_eV": {"Mo at 400 eV": -11.37, "Mo_pv at 400 eV": -1.861, "Mo_sv_GW at 900 eV": 0.444}}, {"distance_Å": 1.6, "all_electrons_eV": -5.164, "VASP_eV": {"Mo at 400 eV": -12.27, "Mo_pv at 400 eV": -6.288, "Mo_sv_GW at 900 eV": -5.162}}, {"distance_Å": 1.8, "all_electrons_eV": -9.351, "VASP_eV": {"Mo at 400 eV": -11.81, "Mo_pv at 400 eV": -9.438, "Mo_sv_GW at 900 eV": -9.362}}, {"distance_Å": 2.0, "all_electrons_eV": -9.446, "VASP_eV": {"Mo at 400 eV": -10.23, "Mo_pv at 400 eV": -9.376, "Mo_sv_GW at 900 eV": -9.45}}, {"distance_Å": 2.2, "all_electrons_eV": -8.223, "VASP_eV": {"Mo at 400 eV": -8.439, "Mo_pv at 400 eV": -8.207, "Mo_sv_GW at 900 eV": -8.225}}]}, "notes_on_the_results": {"doubts": ["At 1, 1.1, 1.2, 1.3, 1.4, 1.5, 1.6, 1.8 Å a coupled-cluster amplitude is over 0.25, so one determinant describes the pair poorly, and MP2 and CCSD(T) are less sure there.", "At 1.4, 1.5, 1.6, 1.8, 2 Å MP2 is over 1.5 eV and over 10% from CCSD(T), so its second order isn't enough there."]}, "run_times": ["a free atom's levels in PySCF, in r²SCAN and then Hartree–Fock, to choose its frozen core (1 atoms): 10 s on 16 vCPUs (AMD EPYC).", "all-electron runs of a free atom in PySCF: a search of its configurations in r²SCAN, and then LDA, PBE0, ωB97M-V, Hartree–Fock, MP2 and CCSD(T) (1 atoms): 209 s on 16 vCPUs (AMD EPYC).", "all-electron runs of the pair at each distance in PySCF: a search of its configurations in r²SCAN, and then LDA, PBE0, ωB97M-V, Hartree–Fock, MP2 and CCSD(T) (2 atoms): 7,848 s on 32 vCPUs (AMD EPYC).", "a search of the pair's configurations, in all-electron Hartree–Fock in PySCF (2 atoms): 1,854 s on 16 vCPUs (Intel Xeon).", "all-electron runs of a free atom in PySCF, from each high-spin filling of its s and d orbitals: r²SCAN, LDA, PBE0, ωB97M-V, Hartree–Fock, MP2 and CCSD(T) (1 atoms): 227 s on 16 vCPUs (AMD EPYC).", "a wider search of the pair's configurations, in all-electron r²SCAN in PySCF (2 atoms): 1,032 s on 32 vCPUs (AMD EPYC).", "all-electron r²SCAN single points without spin in PySCF, of the pair and its atoms (2 atoms): 179 s on 16 vCPUs (AMD EPYC)."]}